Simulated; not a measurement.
{"material": "amorphous SiO₂/largely crystalline HfO₂ with an oxide layer of 50% Ge and 50% Sr", "family": "dipole layers between amorphous silica and largely crystalline hafnia", "design": {"dopant": "Ge", "codopant": "Sr", "share": 50}, "added_cations_1e14_per_cm2": {"Ge": 3.63, "Sr": 3.63}, "method": "Learned potentials made this structure. NEP89 quenched the two films, and PET-MAD relaxed them, and then, with every mass set to 25 u, melted the middle of the stack at 5000 K, held it at 3200 K for 4.5 ps, cooled it to 1400 K in 9 ps and then to 100 K, and relaxed it. r²SCAN at 500 eV (PAW, Γ point, dipole correction) then relaxed it for up to 12 steps, towards 0.12 eV/Å. Atoms tagged 0 stayed where the potentials put them, and those tagged 2 moved as one body. The undoped stacks' and crystalline oxides' values were calculated beforehand in the DFT code, with the same PAW files. A threshold shift is the vacuum step of a blank, which is the same stack with a layer of HfO₂, less this stack's.", "check_against_measurements": "This method missed its check: for six elements, differences between mean shifts were 0.32 V off, where 0.25 was allowed and predicting no change gives 0.44. That supports a large change's direction, and not its size. The other quantities are unchecked. No measured shift was compared for Ge. Measured with Sr alone, in other stacks: the most negative of five caps of unknown dose (Kirsch et al., Applied Physics Letters, 2008), whose shifts were 0.25 to 0.6 V in size (Sivasubramani et al., VLSI Symposium 2007).", "limits": "There is no silicon channel, gate metal or fixed charge, and the layer was put at the interface by hand. The potentials have no explicit long-range electrostatics. PET-MAD's energies favour large dipoles more than r²SCAN's do, so it probably exaggerates differences between layers. The slab's free faces can set its gap. The melt's height is fixed by an assumed volume for each oxide, which the added thickness mostly repeats.", "note": "This is one small glass. Its step scatters from glass to glass by 0.6 to 1.2 V, depending on the layer, so only the mean of many is a prediction. A state's shares are as the DFT code divides it among the atoms, and another division would give other shares.", "zero_of_the_shifts": "The blank only adds HfO₂ to HfO₂, which should shift nothing, yet its vacuum step lies 0.26 ± 0.05 V from that of the stack with no layer, for an unknown cause. So the zero of these shifts is unsure by about that much, and those from the blank were mostly more negative than the measured ones.", "threshold_shift_of_all_cells_V": {"mean": -0.64, "standard_error": 0.074, "cells": 128, "mean_from_the_stack_with_no_layer": -0.375}, "r2SCAN": {"vacuum_step_hafnia_less_silica_eV": -1.276, "slab_gap_eV": 3.355, "highest_filled_state_shares": {"Si": 0.03, "O": 0.96, "Hf": 0.0, "Ge": 0.0, "Sr": 0.01}, "lowest_empty_state_shares": {"Si": 0.04, "O": 0.53, "Hf": 0.26, "Ge": 0.15, "Sr": 0.02}, "threshold_shift_V": 0.424, "largest_force_left_eV_per_angstrom": 0.117, "dopants": {"Ge": {"effective_coordination_number": 3.89, "oxygen_bond_angstrom": 1.749, "share_of_its_oxygens_on_Si": 0.43, "share_of_its_oxygens_on_Hf": 0.21}, "Sr": {"effective_coordination_number": 5.47, "oxygen_bond_angstrom": 2.513, "share_of_its_oxygens_on_Si": 0.67, "share_of_its_oxygens_on_Hf": 0.24}}, "Si_O_Si_bridges": 41, "oxygens_on_one_Si": 14, "O_O_bonds": 0}, "structure_from_the_learned_potentials": {"cell_angstrom": [10.5, 10.5, 29.0], "elements": "Si O Si O O O O O O Si O O O O Si Si O Si O Si O O O O Si O Si Si O O Si O O Si Si Si O O O Si O Si O O O Si Si Si Si O O O O O O O O O O O Si Si O O Si O O Si O O O O O O O Hf Hf O O Hf O O O Hf O O Hf O Hf O O Hf O Hf O O Hf Hf O O Hf O O Hf O O O O Hf Hf Hf O O O O O Hf O Hf O O O O O O O O Hf Hf O O O Hf Hf Hf O O O O O O Hf Hf O O Ge O Sr Ge O Ge O O O Sr O O O O O Sr Ge Sr O", "tags": "00010100001101010001111001111001111101100101001000011001000111011110001111212111112121212121211111221211212122221112212222211211122122121222122211111111111111111111", "positions_angstrom": [[9.522, 5.212, 6.416], [1.116, 10.161, 7.627], [8.882, 2.516, 6.409], [7.716, 0.531, 13.354], [2.77, 6.05, 5.584], [8.67, 5.097, 16.498], [8.828, 3.955, 5.632], [6.67, 3.954, 8.982], [2.35, 8.626, 5.702], [1.227, 9.735, 6.037], [2.127, 0.583, 14.13], [5.453, 9.788, 16.171], [7.623, 1.512, 6.142], [4.2, 8.409, 9.927], [9.323, 7.994, 6.356], [3.35, 4.471, 9.188], [2.025, 3.406, 5.321], [4.542, 7.228, 8.867], [2.175, 1.933, 7.372], [0.031, 1.309, 10.953], [8.903, 1.194, 10.603], [0.574, 1.528, 9.462], [0.342, 0.051, 11.88], [5.944, 7.46, 8.048], [6.15, 8.318, 6.668], [6.204, 8.903, 13.472], [3.082, 7.598, 16.642], [10.461, 8.037, 9.373], [2.858, 0.229, 9.418], [8.635, 5.38, 7.784], [1.447, 2.0, 5.915], [7.097, 9.967, 11.024], [5.9, 2.476, 11.005], [6.474, 10.244, 12.554], [9.298, 5.851, 11.074], [2.017, 3.467, 11.789], [1.71, 0.561, 5.194], [4.184, 3.1, 9.255], [8.865, 4.424, 10.23], [3.375, 7.465, 6.152], [9.518, 6.581, 5.574], [4.767, 2.173, 12.188], [7.717, 8.217, 6.248], [4.313, 5.758, 9.504], [3.365, 7.484, 7.777], [2.111, 4.739, 6.297], [7.902, 1.092, 14.926], [8.258, 4.146, 8.759], [6.875, 0.624, 7.308], [3.033, 4.495, 7.593], [9.944, 7.774, 7.862], [6.542, 1.914, 15.303], [8.1, 6.806, 11.419], [5.924, 9.937, 6.761], [8.842, 2.826, 8.007], [9.392, 9.142, 10.006], [4.935, 7.755, 5.697], [0.576, 4.932, 6.796], [10.242, 9.147, 5.668], [1.466, 8.541, 9.699], [8.289, 10.317, 9.864], [5.713, 2.721, 9.37], [5.98, 1.523, 8.301], [10.392, 6.631, 10.135], [2.837, 9.28, 10.203], [0.53, 2.654, 11.716], [3.936, 7.702, 15.258], [1.67, 0.915, 8.524], [10.326, 1.927, 6.037], [8.086, 10.448, 8.154], [2.22, 4.316, 10.365], [2.892, 9.519, 11.787], [7.157, 4.619, 14.317], [6.661, 5.938, 18.324], [1.478, 4.677, 23.802], [9.564, 3.177, 16.632], [8.484, 6.122, 22.272], [9.848, 1.505, 17.76], [7.822, 3.29, 17.895], [10.464, 7.778, 19.71], [0.87, 4.063, 16.211], [1.467, 1.626, 20.039], [6.726, 2.286, 21.796], [10.099, 2.319, 19.687], [1.472, 2.234, 23.739], [10.418, 3.963, 18.546], [3.227, 3.529, 23.378], [9.663, 9.228, 18.755], [6.728, 3.536, 23.382], [3.655, 1.197, 17.898], [4.981, 9.928, 23.798], [3.372, 2.25, 19.527], [10.225, 7.529, 21.781], [3.173, 7.762, 19.665], [8.504, 1.032, 20.051], [1.629, 6.252, 19.908], [8.374, 10.405, 17.949], [5.008, 10.228, 18.131], [6.731, 10.256, 21.985], [8.484, 9.934, 23.796], [6.871, 2.38, 19.62], [3.231, 5.0, 21.986], [5.198, 3.526, 19.487], [6.517, 7.53, 19.668], [10.228, 10.255, 21.974], [4.952, 4.095, 16.258], [3.226, 2.279, 21.79], [1.659, 6.876, 16.388], [4.982, 0.871, 22.276], [10.231, 8.783, 23.364], [1.479, 0.868, 22.263], [10.22, 2.283, 21.784], [6.494, 7.038, 15.65], [8.451, 3.732, 20.202], [8.433, 6.669, 20.139], [8.48, 2.241, 23.748], [4.982, 6.119, 22.275], [4.948, 3.123, 13.519], [3.233, 8.782, 23.368], [6.742, 7.534, 21.789], [3.235, 7.528, 21.786], [3.233, 10.252, 21.978], [4.975, 4.68, 23.806], [3.26, 8.835, 17.668], [1.607, 8.857, 19.98], [1.481, 7.486, 23.734], [5.002, 1.079, 20.157], [1.394, 5.319, 17.84], [8.556, 5.145, 18.691], [8.491, 7.49, 23.746], [6.73, 5.007, 21.992], [4.878, 8.868, 19.721], [8.479, 0.875, 22.27], [1.48, 6.114, 22.267], [4.868, 4.93, 18.173], [4.974, 2.237, 23.752], [10.176, 6.416, 18.237], [4.986, 7.487, 23.744], [8.48, 4.684, 23.803], [10.23, 5.001, 21.982], [4.855, 6.294, 20.089], [6.736, 8.784, 23.374], [10.227, 3.53, 23.374], [1.482, 9.928, 23.789], [3.239, 2.325, 11.72], [5.575, 8.442, 15.124], [0.886, 8.438, 13.442], [9.064, 8.531, 12.761], [1.665, 9.901, 13.007], [6.627, 0.995, 18.149], [5.941, 3.516, 14.955], [3.531, 6.435, 17.808], [2.123, 4.153, 13.206], [6.987, 8.931, 18.357], [0.926, 6.13, 14.099], [5.149, 0.643, 12.575], [2.902, 3.997, 18.456], [9.998, 5.197, 12.36], [8.306, 10.415, 15.916], [9.092, 6.938, 14.478], [2.659, 2.551, 15.179], [7.888, 6.046, 15.226], [8.603, 3.33, 12.529], [9.064, 2.26, 14.869]]}, "structure_after_r2SCAN": {"cell_angstrom": [10.5, 10.5, 29.0], "elements": "Si O Si O O O O O O Si O O O O Si Si O Si O Si O O O O Si O Si Si O O Si O O Si Si Si O O O Si O Si O O O Si Si Si Si O O O O O O O O O O O Si Si O O Si O O Si O O O O O O O Hf Hf O O Hf O O O Hf O O Hf O Hf O O Hf O Hf O O Hf Hf O O Hf O O Hf O O O O Hf Hf Hf O O O O O Hf O Hf O O O O O O O O Hf Hf O O O Hf Hf Hf O O O O O O Hf Hf O O Ge O Sr Ge O Ge O O O Sr O O O O O Sr Ge Sr O", "tags": "00010100001101010001111001111001111101100101001000011001000111011110001111212111112121212121211111221211212122221112212222211211122122121222122211111111111111111111", "positions_angstrom": [[9.522, 5.212, 6.416], [1.116, 10.161, 7.627], [8.882, 2.516, 6.409], [7.614, 0.444, 13.059], [2.77, 6.05, 5.584], [8.678, 4.902, 16.092], [8.828, 3.955, 5.632], [6.67, 3.954, 8.982], [2.35, 8.626, 5.702], [1.227, 9.735, 6.037], [2.152, 0.573, 14.065], [5.491, 9.658, 15.771], [7.623, 1.512, 6.142], [4.215, 8.42, 9.911], [9.323, 7.994, 6.356], [3.345, 4.475, 9.176], [2.025, 3.406, 5.321], [4.542, 7.228, 8.867], [2.175, 1.933, 7.372], [0.028, 1.295, 10.923], [8.898, 1.16, 10.572], [0.553, 1.528, 9.429], [0.358, 0.043, 11.839], [5.944, 7.46, 8.048], [6.15, 8.318, 6.668], [6.172, 8.749, 13.139], [3.093, 7.51, 16.263], [10.468, 8.021, 9.375], [2.847, 0.222, 9.42], [8.635, 5.38, 7.784], [1.447, 2.0, 5.915], [7.018, 9.916, 10.782], [5.889, 2.427, 10.956], [6.38, 10.129, 12.294], [9.26, 5.855, 11.073], [2.006, 3.421, 11.712], [1.71, 0.561, 5.194], [4.187, 3.111, 9.225], [8.872, 4.44, 10.199], [3.375, 7.465, 6.152], [9.518, 6.581, 5.574], [4.691, 2.054, 12.054], [7.717, 8.217, 6.248], [4.303, 5.762, 9.507], [3.365, 7.484, 7.777], [2.111, 4.739, 6.297], [7.9, 0.977, 14.601], [8.258, 4.146, 8.759], [6.875, 0.624, 7.308], [3.033, 4.495, 7.593], [9.944, 7.774, 7.862], [6.598, 1.837, 15.05], [8.077, 6.84, 11.371], [5.924, 9.937, 6.761], [8.842, 2.826, 8.007], [9.422, 9.147, 9.988], [4.935, 7.755, 5.697], [0.576, 4.932, 6.796], [10.242, 9.147, 5.668], [1.484, 8.506, 9.666], [8.302, 10.294, 9.806], [5.708, 2.724, 9.343], [5.98, 1.523, 8.301], [10.395, 6.632, 10.173], [2.834, 9.263, 10.188], [0.504, 2.652, 11.666], [3.9, 7.584, 14.855], [1.67, 0.915, 8.524], [10.326, 1.927, 6.037], [8.086, 10.448, 8.154], [2.183, 4.294, 10.301], [2.878, 9.452, 11.771], [7.123, 4.548, 13.971], [6.729, 5.782, 17.918], [1.536, 4.514, 23.346], [9.65, 3.042, 16.21], [8.541, 5.959, 21.815], [9.912, 1.349, 17.312], [7.911, 3.099, 17.502], [10.506, 7.62, 19.272], [0.918, 3.983, 15.833], [1.528, 1.46, 19.589], [6.784, 2.123, 21.34], [10.159, 2.147, 19.236], [1.53, 2.07, 23.283], [10.487, 3.805, 18.147], [3.285, 3.366, 22.922], [9.688, 9.074, 18.366], [6.786, 3.373, 22.926], [3.722, 1.111, 17.429], [5.039, 9.764, 23.342], [3.428, 2.108, 19.089], [10.283, 7.366, 21.324], [3.228, 7.645, 19.238], [8.553, 0.866, 19.602], [1.684, 6.105, 19.485], [8.436, 10.262, 17.531], [5.061, 10.1, 17.728], [6.789, 10.093, 21.529], [8.542, 9.771, 23.34], [6.93, 2.228, 19.173], [3.289, 4.837, 21.53], [5.245, 3.366, 19.102], [6.592, 7.39, 19.22], [10.286, 10.092, 21.518], [5.0, 3.996, 15.991], [3.284, 2.116, 21.334], [1.648, 6.82, 16.101], [5.039, 0.707, 21.82], [10.289, 8.62, 22.908], [1.537, 0.704, 21.807], [10.278, 2.12, 21.328], [6.43, 6.864, 15.326], [8.508, 3.574, 19.795], [8.493, 6.519, 19.706], [8.537, 2.078, 23.292], [5.039, 5.955, 21.819], [4.876, 2.973, 13.386], [3.29, 8.618, 22.912], [6.799, 7.371, 21.333], [3.293, 7.364, 21.33], [3.291, 10.089, 21.522], [5.033, 4.516, 23.35], [3.321, 8.746, 17.271], [1.646, 8.708, 19.524], [1.539, 7.323, 23.278], [5.035, 0.898, 19.69], [1.438, 5.197, 17.463], [8.612, 4.971, 18.284], [8.549, 7.327, 23.29], [6.788, 4.843, 21.536], [4.945, 8.71, 19.306], [8.537, 0.711, 21.814], [1.538, 5.95, 21.811], [4.902, 4.839, 17.865], [5.032, 2.073, 23.296], [10.202, 6.246, 17.818], [5.044, 7.324, 23.288], [8.538, 4.521, 23.347], [10.288, 4.837, 21.526], [4.908, 6.14, 19.65], [6.794, 8.621, 22.918], [10.284, 3.367, 22.918], [1.54, 9.764, 23.333], [3.173, 2.234, 11.576], [5.552, 8.279, 14.764], [0.855, 8.437, 13.406], [9.06, 8.604, 12.727], [1.664, 9.878, 12.979], [6.69, 0.842, 17.711], [5.979, 3.429, 14.697], [3.582, 6.338, 17.4], [2.2, 4.14, 13.091], [7.035, 8.792, 17.925], [0.945, 6.078, 13.873], [5.046, 0.505, 12.356], [2.949, 3.857, 18.046], [9.883, 5.118, 12.348], [8.347, 10.245, 15.5], [9.102, 6.952, 14.346], [2.817, 2.455, 15.157], [7.885, 5.954, 14.899], [8.486, 3.218, 12.295], [9.086, 2.108, 14.492]]}, "run_times": ["melt and quench of 2 cells with the learned potential PET-MAD, 64 runs (164 atoms): 3,518 to 6,139 s each on 4 vCPUs (AMD EPYC).", "r²SCAN relaxation, 128 runs (164 atoms): 112 to 991 s each on 16 vCPUs (AMD EPYC, Intel Xeon).", "HSE06 single point, 4 runs (164 atoms): 433 to 729 s each on 16 vCPUs (AMD EPYC, Intel Xeon)."]}